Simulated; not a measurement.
{"formula": "EuPt2Si2", "space_group": "I4/mmm", "property": "altermagnetism and spin splitting", "method": {"name": "r²SCAN", "program": "dft", "known_error": "Its classing of a given order agreed with a second analysis for all 137 antiferromagnets in our tests, so it is as sure as the calculated order and structure."}, "notes": ["These values belong to the calculated collinear order, which may well not be the real one, and another order would have others.", "The values leave out spin–orbit coupling.", "The remaining notes are on the crystal's structure and ground state.", "A real form can lie above another if it is made at high pressure or temperature. DFT can also misrank two forms, as r²SCAN puts rutile above anatase, and hcp Co above bcc.", "r²SCAN puts Eu's filled 4f levels too high, which narrows the gap of a compound of divalent Eu or closes it, and its volume can be 5% too small. It also binds trivalent Eu too weakly, by about 0.6 eV for each Eu atom beyond its usual error, in our test against measurement.", "r²SCAN can choose the wrong magnetic order in a metal."], "caution": "The crystal's structure or ground state is in some doubt; see the notes after the results.", "structure": {"cell": {"a": 4.228, "c": 9.959}, "sites": [["Eu", "2a", 0, 0, 0], ["Pt", "4d", 0, 0.5, 0.25], ["Si", "4e", 0, 0, 0.3768]], "relaxed_in": "r²SCAN", "starting_structure": "a calculated one from the Materials Project"}, "values": {"is_altermagnet": false, "largest_spin_moment_within_a_sphere_μB": 6.72}, "ground_state": {"method": "r²SCAN", "program": "dft", "energy_above_hull_meV_per_atom": 73, "magnetic_order": "antiferromagnetic"}, "notes_on_the_results": {"notes": ["In the calculated order, spins are parallel out to 4.23 Å, and opposed in all of the Eu–Eu pairs at 5.81 Å and in none at 5.98 Å. The real crystal's pattern can be another.", "It isn't an altermagnet, since a translation takes one spin's atoms to the other's, which makes the two spins' bands the same at every k-point. None of the orders that were searched is one.", "The remaining notes are on the crystal's structure and ground state.", "The crystal lies 73 meV per atom above another structure of this formula, one built by analogy with a form of LaPt₂Si₂, in space group P4/nmm."]}}